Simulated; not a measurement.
{"case": "In in place of Al or Ga at the interface of Al₀.₂₅Ga₀.₇₅N on GaN(0001)", "method": "The results below are calculated by density functional theory, and not measured. Each follows the name of its functional. The learned potential PET-MAD relaxed 102 starting structures. From its lowest, r²SCAN in our DFT code (PAW, 500 eV, Gaussian smearing of 0.1 eV) relaxed 10 to 0.02 eV/Å on a shifted 4×4 k-mesh, and gave the listed sites' values on 8×8. The cell keeps the clean superlattice's size. HSE06, also in our DFT code, ran on the whole cell at r²SCAN's structures. Its value is its difference from r²SCAN on 4×4, added to r²SCAN's. Taking that on 3×3 instead moves the energies and shifts that are given by up to 0.01 eV. Band edges are the bulk crystal's in the same functional, placed in the cell by the potential at its atoms. For the lower density, only each region's lowest site, and any undistorted rival of a distorted one, were relaxed again by r²SCAN in a wider cell, with spin where they had it and values on 3×3. The meshes leave a change of under about 0.03 eV between the densities unresolved. A site has spin only where a moment is given. Nothing has spin–orbit coupling.", "check_against_measurements": "Eight partition energies, of B, P and As between Si or Ge and SiGe and of Be and Zn at junctions on GaAs and InP, were compared with values worked out from measured concentrations, after scaling to the measured alloy where that differed. r²SCAN had the preferred side right in all eight and missed them by 0.05 eV (root mean square), and HSE06 by 0.07 eV, against 0.12 eV for guessing no preference. Arsenic was tested only against Ge, and the values on Si are means over two ordered alloys, of which that with 25% Ge gave P no preference. No measurement tested the segregation energies to the interface itself, the shifts, the offsets, any interstitial, any other dopant or host, or any other sort of junction.", "numerical_checks": "In 13 cases at such junctions, r²SCAN single points in VASP came within 0.02 eV of our DFT code's for one segregation energy each and any shift, and a finer k-mesh moved those by up to 0.02 eV. A longer search found no lower site for that energy. In eight more, with Li, Na, Cu, Br, Tl, Pb, Sc and Cd, r²SCAN in VASP came within 0.03 eV.", "limits": "This is one ordered interface at 0 K, with one dopant atom in each cell. It has no steps, dislocations, vacancies, clusters or second phases, which can dominate a real sample, and nothing tests whether so much of the dopant would dissolve.", "interface": "Calculated figures here are r²SCAN's, unless another method is named. The cell is a coherent (0001) superlattice of 23 Å of GaN and 23 Å of Al₀.₂₅Ga₀.₇₅N, in the wurtzite structure, at r²SCAN's lattice constant of GaN (a = 3.183 Å). The Al₀.₂₅Ga₀.₇₅N is stretched by 0.7% in the plane. The Al₀.₂₅Ga₀.₇₅N is an ordered stand-in for the random alloy, in which every N has one Al and three Ga neighbours. The two interfaces have opposite polarisation charges, and the doped one, in the cell's middle, has the Al₀.₂₅Ga₀.₇₅N on the Ga-polar face. In the clean cell no carriers screen those charges, so an electron's energy changes by −0.09 eV/nm upwards through the GaN and by +0.09 through the Al₀.₂₅Ga₀.₇₅N. These fields depend on the layers' thicknesses, and a dopant's carriers can screen them. The atoms and the period were relaxed in r²SCAN from the ideal lattice's sites. No intermixed or stepped interface was tried, and there are no dislocations.", "definitions": "The segregation energy is that of the cell with In on the lowest site found at the interface, less that with it on the lowest found in one side's interior, both in place of Al or Ga. It is negative where the dopant prefers the interface, which reaches from about 3.8 Å under the boundary to 2.6 Å over it. The boundary is the height at which GaN, below, meets Al₀.₂₅Ga₀.₇₅N. The energies in sites count from that lowest site at the interface. Every cell is neutral and has one dopant, so in an interior too the dopants form a sheet. Its carriers can pass to the other side, 1 to 2 nm away, so that reference isn't a bulk crystal's at a set Fermi level. The shift is the rise that the dopant gives to the bands of Al₀.₂₅Ga₀.₇₅N against those of GaN, from the electrostatic potential at each side's deep atoms, followed along its slope to the boundary. Only one of the cell's two interfaces is doped. An offset is the edge of Al₀.₂₅Ga₀.₇₅N less that of GaN. Sites that replace different atoms are compared at the chemical potentials that the crystals GaN and AlGa₃N₄ set. It wasn't tried in place of N or as an interstitial, where it may lie lower.", "dopant_density_in_1e14_per_cm2": 2.85, "segregation_energy_eV": {"from the interior of GaN": {"r2SCAN": -0.06, "HSE06": -0.06}, "from the interior of Al₀.₂₅Ga₀.₇₅N": {"r2SCAN": 0.02, "HSE06": 0.02}}, "band_offset_shift_eV": {"r2SCAN": -0.1, "HSE06": -0.11}, "lowest_site_at_the_interface": {"relaxed_in": "r2SCAN", "place": "the second atomic layer of Al₀.₂₅Ga₀.₇₅N", "sort": "in place of Ga", "height_over_the_boundary_A": 1.6, "neighbours": "4 N at 2.08 to 2.12 Å", "replaces_atom": 77}, "partition_energy_eV": {"inside Al₀.₂₅Ga₀.₇₅N less inside GaN": {"r2SCAN": -0.08, "HSE06": -0.08}}, "band_offsets_eV": {"r2SCAN": {"clean": {"valence": -0.21, "conduction": 0.32}, "doped": {"valence": -0.31, "conduction": 0.22}}, "HSE06": {"clean": {"valence": -0.21, "conduction": 0.3}, "doped": {"valence": -0.32, "conduction": 0.19}}}, "at_a_lower_density_in_r2SCAN": {"dopant_density_in_1e14_per_cm2": 0.71, "segregation_energy_eV": {"from the interior of GaN": -0.06, "from the interior of Al₀.₂₅Ga₀.₇₅N": 0.02}, "band_offset_shift_eV": -0.03, "neighbours_at_the_interface": "4 N at 2.10 to 2.12 Å"}, "sites": [{"relaxed_in": "r2SCAN", "place": "the interior of GaN", "sort": "in place of Ga", "height_over_the_boundary_A": -11.3, "neighbours": "4 N at 2.08 to 2.12 Å", "replaces_atom": 37, "counts_as_the_interface": false, "energy_eV": {"r2SCAN": 0.06, "HSE06": 0.06}}, {"relaxed_in": "r2SCAN", "place": "the fifth atomic layer of GaN", "sort": "in place of Ga", "height_over_the_boundary_A": -6.1, "neighbours": "4 N at 2.08 to 2.11 Å", "replaces_atom": 53, "counts_as_the_interface": false, "energy_eV": {"r2SCAN": 0.06}}, {"relaxed_in": "r2SCAN", "place": "the third atomic layer of GaN", "sort": "in place of Ga", "height_over_the_boundary_A": -3.5, "neighbours": "4 N at 2.08 to 2.12 Å", "replaces_atom": 61, "counts_as_the_interface": true, "energy_eV": {"r2SCAN": 0.06}, "band_offset_shift_eV": {"r2SCAN": -0.11}}, {"relaxed_in": "r2SCAN", "place": "the first atomic layer of GaN", "sort": "in place of Ga", "height_over_the_boundary_A": -1.0, "neighbours": "4 N at 2.08 to 2.11 Å", "replaces_atom": 71, "counts_as_the_interface": true, "energy_eV": {"r2SCAN": 0.1}, "band_offset_shift_eV": {"r2SCAN": -0.11}}, {"relaxed_in": "r2SCAN", "place": "the first atomic layer of GaN", "sort": "in place of Ga", "height_over_the_boundary_A": -0.9, "neighbours": "4 N at 2.08 to 2.12 Å", "replaces_atom": 69, "counts_as_the_interface": true, "energy_eV": {"r2SCAN": 0.05, "HSE06": 0.05}, "band_offset_shift_eV": {"r2SCAN": -0.12, "HSE06": -0.13}}, {"relaxed_in": "r2SCAN", "place": "the second atomic layer of Al₀.₂₅Ga₀.₇₅N", "sort": "in place of Ga", "height_over_the_boundary_A": 1.6, "neighbours": "4 N at 2.08 to 2.12 Å", "replaces_atom": 77, "counts_as_the_interface": true, "energy_eV": {"r2SCAN": 0.0, "HSE06": 0.0}, "band_offset_shift_eV": {"r2SCAN": -0.1, "HSE06": -0.11}}, {"relaxed_in": "r2SCAN", "place": "the interior of Al₀.₂₅Ga₀.₇₅N", "sort": "in place of Ga", "height_over_the_boundary_A": 11.9, "neighbours": "4 N at 2.09 to 2.12 Å", "replaces_atom": 109, "counts_as_the_interface": false, "energy_eV": {"r2SCAN": -0.02, "HSE06": -0.02}}], "change_in_an_electrons_potential_energy": {"about": "In r²SCAN, with the dopant on that lowest site: the median over the other atoms in slices of 4 Å, against the deep atoms of GaN.", "height_over_the_boundary_A": [-22, -18, -14, -10, -6, -2, 2, 6, 10, 14, 18, 22], "eV": [-0.01, -0.01, 0.0, 0.0, 0.01, 0.03, 0.01, -0.07, -0.05, -0.04, -0.03, -0.02]}, "structures": {"about": "Cartesian positions in Å, both relaxed in r²SCAN. The doped one has the lowest site at the interface, and began from PET-MAD's relaxed structure. Atoms count from 1.", "cell": [[6.3656, 0.0, 0.0], [-3.1828, 5.5127, 0.0], [0.0, 0.0, 46.383]], "boundary_z": 23.05, "clean": ["N -0.001 1.840 0.713", "N -1.591 4.593 0.712", "N 3.182 1.838 0.668", "N 1.589 4.593 0.713", "Ga 1.595 0.922 1.338", "Ga 4.768 0.922 1.338", "Ga -0.001 3.675 1.350", "Ga 3.181 3.670 1.338", "N 1.592 0.920 3.293", "N 4.771 0.920 3.293", "N -0.001 3.675 3.301", "N 3.181 3.673 3.293", "Ga -0.001 1.837 3.931", "Ga -1.594 4.595 3.931", "Ga 3.181 1.838 3.934", "Ga 1.591 4.595 3.931", "N -0.001 1.837 5.886", "N -1.593 4.594 5.886", "N 3.181 1.838 5.888", "N 1.591 4.594 5.886", "Ga 1.590 0.919 6.523", "Ga 4.773 0.919 6.524", "Ga -0.001 3.675 6.521", "Ga 3.181 3.676 6.523", "N 1.590 0.919 8.478", "N 4.773 0.919 8.478", "N -0.002 3.675 8.477", "N 3.181 3.675 8.478", "Ga -0.001 1.838 9.114", "Ga -1.593 4.594 9.114", "Ga 3.181 1.838 9.114", "Ga 1.590 4.594 9.114", "N -0.001 1.838 11.069", "N -1.593 4.594 11.069", "N 3.182 1.838 11.069", "N 1.590 4.594 11.069", "Ga 1.590 0.919 11.705", "Ga 4.773 0.919 11.706", "Ga -0.002 3.675 11.706", "Ga 3.181 3.675 11.705", "N 1.590 0.919 13.660", "N 4.773 0.919 13.660", "N -0.001 3.676 13.660", "N 3.181 3.676 13.660", "Ga -0.001 1.838 14.297", "Ga -1.593 4.594 14.297", "Ga 3.182 1.838 14.297", "Ga 1.590 4.594 14.297", "N -0.001 1.838 16.252", "N -1.592 4.594 16.251", "N 3.181 1.838 16.251", "N 1.590 4.594 16.252", "Ga 1.590 0.919 16.888", "Ga 4.773 0.919 16.888", "Ga -0.001 3.676 16.890", "Ga 3.181 3.676 16.888", "N 1.590 0.919 18.842", "N 4.773 0.919 18.842", "N -0.001 3.676 18.845", "N 3.181 3.676 18.842", "Ga -0.001 1.837 19.480", "Ga -1.594 4.595 19.480", "Ga 3.181 1.838 19.478", "Ga 1.591 4.595 19.480", "N -0.001 1.835 21.436", "N -1.595 4.596 21.436", "N 3.181 1.838 21.430", "N 1.593 4.596 21.436", "Ga 1.592 0.920 22.075", "Ga 4.771 0.920 22.074", "Ga -0.001 3.675 22.064", "Ga 3.182 3.674 22.075", "N 1.621 0.937 24.034", "N 4.742 0.937 24.034", "N -0.001 3.675 24.010", "N 3.182 3.640 24.034", "Ga -0.001 1.838 24.651", "Ga -1.592 4.594 24.651", "Al 3.182 1.838 24.638", "Ga 1.590 4.594 24.651", "N 0.000 1.873 26.607", "N -1.561 4.576 26.607", "N 3.182 1.838 26.532", "N 1.560 4.576 26.607", "Ga 1.597 0.923 27.211", "Ga 4.767 0.923 27.212", "Al 0.000 3.675 27.207", "Ga 3.182 3.668 27.211", "N 1.624 0.938 29.168", "N 4.741 0.938 29.168", "N 0.000 3.675 29.098", "N 3.182 3.637 29.168", "Ga 0.000 1.844 29.773", "Ga -1.586 4.591 29.772", "Al 3.183 1.838 29.773", "Ga 1.586 4.591 29.773", "N 0.000 1.875 31.730", "N -1.559 4.575 31.729", "N 3.183 1.838 31.663", "N 1.559 4.575 31.730", "Ga 1.597 0.922 32.336", "Ga 4.769 0.922 32.336", "Al 0.000 3.675 32.334", "Ga 3.183 3.669 32.336", "N 1.624 0.938 34.292", "N 4.742 0.938 34.292", "N 0.000 3.675 34.224", "N 3.183 3.638 34.292", "Ga 0.000 1.844 34.898", "Ga -1.586 4.591 34.898", "Al 3.183 1.838 34.897", "Ga 1.586 4.591 34.898", "N 0.000 1.876 36.855", "N -1.559 4.575 36.855", "N 3.183 1.838 36.787", "N 1.559 4.575 36.855", "Ga 1.596 0.922 37.460", "Ga 4.769 0.922 37.460", "Al 0.000 3.675 37.459", "Ga 3.182 3.669 37.460", "N 1.623 0.938 39.417", "N 4.742 0.938 39.417", "N 0.000 3.676 39.350", "N 3.182 3.638 39.417", "Ga 0.000 1.844 40.023", "Ga -1.586 4.591 40.023", "Al 3.182 1.838 40.020", "Ga 1.586 4.591 40.023", "N -0.001 1.876 41.980", "N -1.559 4.575 41.980", "N 3.182 1.838 41.909", "N 1.558 4.575 41.980", "Ga 1.597 0.923 42.584", "Ga 4.767 0.923 42.584", "Al -0.001 3.675 42.585", "Ga 3.182 3.668 42.584", "N 1.625 0.939 44.540", "N 4.738 0.939 44.540", "N -0.001 3.675 44.478", "N 3.182 3.635 44.540", "Ga -0.001 1.842 45.144", "Ga -1.589 4.592 45.143", "Al 3.182 1.838 45.152", "Ga 1.587 4.592 45.144"], "doped": ["N -0.004 1.839 0.710", "N -1.594 4.593 0.710", "N 3.179 1.838 0.665", "N 1.586 4.593 0.710", "Ga 1.593 0.922 1.333", "Ga 4.765 0.922 1.333", "Ga -0.004 3.675 1.344", "Ga 3.179 3.669 1.333", "N 1.589 0.919 3.285", "N 4.768 0.919 3.285", "N -0.004 3.674 3.293", "N 3.179 3.672 3.285", "Ga -0.004 1.836 3.920", "Ga -1.596 4.594 3.920", "Ga 3.179 1.837 3.923", "Ga 1.588 4.594 3.920", "N -0.004 1.835 5.872", "N -1.596 4.593 5.872", "N 3.179 1.836 5.874", "N 1.588 4.593 5.872", "Ga 1.587 0.917 6.507", "Ga 4.770 0.917 6.507", "Ga -0.004 3.674 6.505", "Ga 3.179 3.674 6.507", "N 1.587 0.917 8.458", "N 4.770 0.917 8.458", "N -0.004 3.673 8.457", "N 3.179 3.673 8.458", "Ga -0.004 1.836 9.092", "Ga -1.595 4.592 9.092", "Ga 3.179 1.835 9.092", "Ga 1.587 4.592 9.092", "N -0.005 1.835 11.043", "N -1.596 4.591 11.043", "N 3.178 1.835 11.043", "N 1.587 4.591 11.043", "Ga 1.587 0.916 11.677", "Ga 4.770 0.916 11.677", "Ga -0.005 3.672 11.677", "Ga 3.178 3.673 11.678", "N 1.586 0.916 13.628", "N 4.769 0.916 13.629", "N -0.005 3.672 13.628", "N 3.178 3.672 13.630", "Ga -0.005 1.835 14.263", "Ga -1.596 4.591 14.263", "Ga 3.178 1.834 14.263", "Ga 1.586 4.591 14.263", "N -0.005 1.834 16.214", "N -1.595 4.591 16.214", "N 3.177 1.833 16.214", "N 1.584 4.591 16.214", "Ga 1.585 0.916 16.850", "Ga 4.770 0.916 16.850", "Ga -0.005 3.670 16.851", "Ga 3.177 3.672 16.842", "N 1.583 0.916 18.802", "N 4.770 0.916 18.802", "N -0.006 3.669 18.806", "N 3.177 3.671 18.789", "Ga -0.006 1.832 19.448", "Ga -1.603 4.589 19.429", "Ga 3.177 1.838 19.428", "Ga 1.591 4.589 19.430", "N -0.007 1.831 21.412", "N -1.609 4.587 21.378", "N 3.176 1.842 21.374", "N 1.595 4.587 21.378", "Ga 1.602 0.906 22.017", "Ga 4.749 0.906 22.017", "Ga -0.007 3.690 22.003", "Ga 3.176 3.669 22.042", "N 1.709 0.880 23.957", "N 4.641 0.880 23.958", "N -0.008 3.784 23.931", "N 3.175 3.637 24.018", "In -0.007 1.834 24.659", "Ga -1.591 4.596 24.634", "Al 3.175 1.825 24.618", "Ga 1.575 4.597 24.634", "N -0.008 1.874 26.779", "N -1.565 4.577 26.609", "N 3.175 1.835 26.530", "N 1.550 4.577 26.609", "Ga 1.606 0.914 27.262", "Ga 4.744 0.914 27.263", "Al -0.007 3.692 27.261", "Ga 3.175 3.668 27.219", "N 1.626 0.938 29.213", "N 4.726 0.938 29.213", "N -0.007 3.695 29.146", "N 3.176 3.640 29.185", "Ga -0.007 1.851 29.791", "Ga -1.597 4.595 29.813", "Al 3.176 1.845 29.813", "Ga 1.583 4.595 29.813", "N -0.006 1.881 31.752", "N -1.567 4.579 31.765", "N 3.177 1.846 31.698", "N 1.556 4.580 31.765", "Ga 1.589 0.928 32.362", "Ga 4.765 0.929 32.362", "Al -0.006 3.679 32.361", "Ga 3.177 3.675 32.371", "N 1.618 0.942 34.317", "N 4.737 0.942 34.317", "N -0.005 3.679 34.249", "N 3.178 3.642 34.323", "Ga -0.005 1.848 34.921", "Ga -1.590 4.596 34.921", "Al 3.178 1.841 34.920", "Ga 1.580 4.596 34.921", "N -0.005 1.879 36.875", "N -1.563 4.579 36.875", "N 3.178 1.841 36.808", "N 1.554 4.579 36.875", "Ga 1.592 0.925 37.478", "Ga 4.764 0.925 37.478", "Al -0.005 3.679 37.477", "Ga 3.178 3.673 37.477", "N 1.619 0.940 39.432", "N 4.738 0.940 39.431", "N -0.005 3.678 39.365", "N 3.178 3.640 39.431", "Ga -0.004 1.846 40.035", "Ga -1.591 4.593 40.035", "Al 3.178 1.840 40.032", "Ga 1.582 4.593 40.035", "N -0.004 1.877 41.989", "N -1.563 4.577 41.989", "N 3.179 1.839 41.918", "N 1.555 4.577 41.989", "Ga 1.594 0.924 42.590", "Ga 4.763 0.924 42.590", "Al -0.004 3.677 42.591", "Ga 3.179 3.669 42.591", "N 1.622 0.940 44.543", "N 4.736 0.940 44.544", "N -0.004 3.676 44.481", "N 3.179 3.636 44.544", "Ga -0.004 1.843 45.144", "Ga -1.592 4.593 45.144", "Al 3.179 1.838 45.153", "Ga 1.584 4.593 45.144"]}, "run_times": ["r²SCAN relaxation in our DFT code, 11 runs (144 atoms): 77 to 311 s each on 16 vCPUs (AMD EPYC, Intel Xeon).", "search of the dopant's sites with the learned potential PET-MAD (144 atoms): 131 s on 16 vCPUs (Intel Xeon).", "r²SCAN single point in our DFT code, 20 runs (4 to 144 atoms): 7 to 343 s each on 16 vCPUs (AMD EPYC).", "run in our DFT code that needed a larger machine (144 atoms): 211 s on 16 vCPUs (AMD EPYC).", "HSE06 single point in our DFT code (144 atoms): 93 s on 60 vCPUs (AMD EPYC).", "HSE06 single point in our DFT code, 8 runs (144 atoms): 82 to 166 s each on 32 vCPUs (AMD EPYC).", "HSE06 single point in our DFT code (144 atoms): 199 s on 16 vCPUs (AMD EPYC).", "r²SCAN relaxation in our DFT code, 4 runs (576 atoms): 227 to 590 s each on 32 vCPUs (AMD EPYC).", "r²SCAN single point in our DFT code, 4 runs (576 atoms): 335 to 797 s each on 60 vCPUs (AMD EPYC, Intel Xeon).", "r²SCAN band edges of a bulk crystal in our DFT code, 4 runs (4 to 16 atoms): 6 to 23 s each on 16 vCPUs (AMD EPYC).", "HSE06 band edges of a bulk crystal in our DFT code, 2 runs (4 to 16 atoms): 10 to 40 s each on 16 vCPUs (AMD EPYC)."]}